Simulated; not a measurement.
{"formula": "C14H14F6N2O6S2", "space_group": "P-1", "property": "orbital make-up of the electronic states", "method": {"name": "r²SCAN+rVV10, with Löwdin's projections of the states", "program": "our DFT code", "known_error": "In our tests on 61 crystals, our DFT code and VASP agreed within 0.05 eV on a centre and 1 point on a share nine times in ten, but another choice of orbitals often changes a share by 10 to 60% of itself, and typically moves a centre by 0.1 eV, or by 0.3 for an early metal's d and 0.7 for a metal's p."}, "notes": ["Our DFT code projects the states on free atoms' orbitals, made orthogonal by Löwdin's method, and our own script averages over energy, so counts and shares are approximate.", "A shell's centre is the mean energy of the middle 80% of its filled states, over all its element's atoms, and its marks are the means around their 10% and 90% points. Its count includes its share of the bonds, so a formally empty shell has one too.", "Energies are from the valence-band top, and states are counted down to −12 eV. A shell may have gaps between its marks, so its centre is a mean and needn't be a level. Weight in a distant band can pull a mark far out, and the centre too.", "The shares of the highest filled and the lowest empty state are means over any states that are degenerate with them. Those within 0.3 eV can differ, since a flatter band nearby can outweigh that state.", "The rest of the states lies in shells that aren't named, such as most elements' outer s, or in no orbital, as between the atoms.", "The remaining notes are on the crystal's structure and ground state.", "In a crystal of molecules, the gap in r²SCAN+rVV10 was typically 35 to 45% narrower than by G₀W₀ in our tests."], "caution": "Some of these results are doubtful; see the notes after them.", "values": {"filled_shells": {"C 2p": {"electrons_per_atom": 2.6, "centre_eV": -4.72, "lower_mark_eV": -9.4, "upper_mark_eV": -1.0}, "H 1s": {"electrons_per_atom": 0.6, "centre_eV": -5.18, "lower_mark_eV": -9.6, "upper_mark_eV": -3.0}, "O 2p": {"electrons_per_atom": 4.8, "centre_eV": -2.48, "lower_mark_eV": -6.0, "upper_mark_eV": -0.4}, "N 2p": {"electrons_per_atom": 3.5, "centre_eV": -6.24, "lower_mark_eV": -10.6, "upper_mark_eV": -2.0}, "S 3p": {"electrons_per_atom": 1.4, "centre_eV": -5.71, "lower_mark_eV": -9.5, "upper_mark_eV": -4.0}, "F 2p": {"electrons_per_atom": 5.1, "centre_eV": -5.57, "lower_mark_eV": -9.0, "upper_mark_eV": -3.7}}, "shares_within_0.3_eV_of_the_valence_band_top_percent": {"O 2p": 85, "C 2p": 12, "H 1s": 1, "the rest": 1}, "shares_within_0.3_eV_of_the_conduction_band_bottom_percent": {"C 2p": 73, "N 2p": 22, "H 1s": 2, "the rest": 3}, "shares_of_the_highest_filled_state_percent": {"O 2p": 80, "C 2p": 18, "H 1s": 1, "the rest": 1}, "shares_of_the_lowest_empty_state_percent": {"C 2p": 73, "N 2p": 22, "H 1s": 1, "the rest": 3}}, "structure": {"cell": {"a": 6.672, "b": 7.996, "c": 8.687, "alpha": 78.92, "beta": 90.64, "gamma": 78.21}, "sites": [["C", "2i", 0.0066, 0.0651, 0.2789], ["C", "2i", 0.0665, 0.9504, 0.5693], ["C", "2i", 0.1235, 0.845, 0.8467], ["C", "2i", 0.1229, 0.3907, 0.7513], ["C", "2i", 0.2692, 0.8706, 0.5523], ["C", "2i", 0.3957, 0.7809, 0.6821], ["C", "2i", 0.3872, 0.3063, 0.3257], ["H", "2i", 0.0773, 0.8296, 0.9665], ["H", "2i", 0.1615, 0.0078, 0.2548], ["H", "2i", 0.3363, 0.8765, 0.4392], ["H", "2i", 0.2949, 0.2857, 0.2294], ["H", "2i", 0.3286, 0.2575, 0.4382], ["H", "2i", 0.4103, 0.7099, 0.924], ["H", "2i", 0.3756, 0.4469, 0.3121], ["O", "2i", 0.274, 0.1339, 0.9815], ["O", "2i", 0.4283, 0.1398, 0.7255], ["O", "2i", 0.4816, 0.3483, 0.8869], ["N", "2i", 0.3172, 0.7712, 0.8245], ["S", "2i", 0.3527, 0.2332, 0.8472], ["F", "2i", -0.016, 0.3088, 0.7042], ["F", "2i", 0.0343, 0.4876, 0.8516], ["F", "2i", 0.1707, 0.4979, 0.6253]], "relaxed_in": "r²SCAN+rVV10", "starting_structure": "a measured one from the Crystallography Open Database"}, "ground_state": {"method": "r²SCAN+rVV10", "program": "our DFT code", "energy_above_hull_meV_per_atom": 247, "magnetic_order": "none"}, "notes_on_the_results": {"notes": ["What a shell has below the lowest energy that is counted, as in the 2s bands of N, O and F, is left out, so its count can be short. That limit may run through a band here, so the marks and centres of N 2p may depend on it.", "The remaining notes are on the crystal's structure and ground state.", "Its volume ends 7% smaller than in the measured structure from which it began. The calculation leaves out thermal and zero-point expansion."]}, "run_times": {"this_property": ["Our DFT code, r²SCAN+rVV10 single point with density of states (44 atoms, 48 k-points, 504-point k-mesh for the density of states): 96 s on 16 vCPUs (AMD EPYC)."]}}